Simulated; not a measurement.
{"formula": "AlVO3", "space_group": "P-1", "property": "quasiparticle band gap", "method": {"name": "G₀W₀ from r²SCAN, without phonons or spin–orbit coupling, but for the values that name the coupling", "program": "VASP 6.6.1", "known_error": "In our tests on 16 magnetic insulators of 3d metals, G₀W₀ from r²SCAN missed the measured gap, mostly an optical one, by 0.35 eV on average and by 1.1 at worst, and was usually too narrow."}, "notes": ["The d orbitals of V are filled as in the ground state, but neither r²SCAN nor G₀W₀ has a U.", "Whether the gap is direct is judged in the zone of the magnetic cell, which is twice as large as the crystal's primitive cell and folds its bands.", "VASP gives the quasiparticle levels, in the ground state's magnetic order, and our own scripts extrapolate them in k-points and basis and interpolate them between k-points.", "The remaining notes are on the crystal's structure and ground state.", "The crystal's structure is within 0.1 Å of space group R-3.", "r²SCAN+U can choose the wrong magnetic order, or give one to a crystal that really has none.", "With a U, an order of the d orbitals can distort a crystal far more than it really does."], "caution": "Some of these results are doubtful; see the notes after them.", "structure": {"cell": {"a": 4.886, "b": 4.891, "c": 5.285, "alpha": 90.08, "beta": 116.94, "gamma": 119.83}, "sites": [["Al", "2i", 0.1996, 0.3505, 0.05], ["V", "2i", 0.2041, 0.8486, 0.5552], ["O", "2i", 0.0057, 0.0579, 0.2398], ["O", "2i", 0.2865, 0.7311, 0.236], ["O", "2i", 0.3254, 0.5558, 0.7629]], "relaxed_in": "r²SCAN+U (U = 1 eV on V)", "starting_structure": "a calculated one from the Materials Project"}, "values": {"band_gap_eV": 1.58, "gap_type": "indirect, but nearly direct", "least_direct_gap_eV": 1.61, "numerical_error_eV": 0.15, "band_gap_with_spin_orbit_eV": 1.59, "band_gap_in_r²SCAN_eV": 0.7, "quasiparticle_weight_at_valence_top": 0.65, "quasiparticle_weight_at_conduction_bottom": 0.66}, "ground_state": {"method": "r²SCAN+U", "program": "our DFT code", "energy_above_hull_meV_per_atom": 24, "band_gap_eV": 1.38, "magnetic_order": "antiferromagnetic", "kind_of_order_is_decided_in_this_method": false}, "notes_on_the_results": {"notes": ["Other k-points, in another valley or along a flat band, lie so near an edge in energy that whether the gap is direct is too close to tell.", "In r²SCAN+U the valence-band top lies elsewhere.", "By their charge within the atoms' spheres, at the nearest k-points that were calculated, the states at the top are 74% V d and 13% O p, and those at the bottom 73% V d. In these runs r²SCAN's own gap is 0.70 eV. The electrons' permittivity ε∞, in the RPA on r²SCAN's orbitals, is 5.1 on the finest mesh. The quasiparticles' weights Z are 0.65 at the top and 0.66 at the bottom.", "Convergence: meshes of 8 and 12 k-points, with the screening and the empty bands cut off at 100 eV, put the two edge states 1.73 eV apart. Extrapolating the mesh changes that by 0.00 eV, and extrapolating the basis by −0.15 eV. These steps are numerical, and only their sum is G₀W₀'s gap. The basis's effect was found on a coarse mesh, with cutoffs of up to 320 eV, and carried to these states by a fit on their orbitals. The gap's numerical error is about ±0.15 eV, mostly from the basis.", "With spin–orbit coupling and the spins along c, the gap is 1.59 eV. The shifts are those of like states in self-consistent r²SCAN+U, at the edges' k-points and others near them in energy. That run has a U of 4 eV, starts from the collinear filling of the d orbitals, and tries no other.", "The remaining notes are on the crystal's structure and ground state.", "The crystal's relaxation began in space group R-3 with 10 atoms in the primitive cell, and didn't keep that symmetry.", "Learned potentials relaxed some other structures of this formula and put them higher, and DFT didn't calculate them, so one may still be lower.", "The magnetic order is undecided, since the states that were compared may fill their orbitals differently."]}, "run_times": {"this_property": ["Our DFT code, r²SCAN+U single point with band energies (20 atoms, 200 k-points, bands at 5 k-points, spin-polarised): 14 s on 16 vCPUs (AMD EPYC)."]}}